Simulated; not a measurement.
{"formula": "Ca2Ag9Sn", "space_group": "R-3m", "property": "Mössbauer parameters", "of": {"nucleus": "119Sn"}, "method": {"name": "r²SCAN", "program": "dft", "known_error": "In our tests its isomer shifts missed 27 measured ones by 0.12 mm/s on average, and its splittings were typically a quarter off, and too large for tin(II)."}, "notes": ["The parameters are for atoms at rest. Velocities are for the γ ray of 23.87 keV. The splitting has the sign of eQVzz, for the excited level's tabulated quadrupole moment Q of −132 mb (Stone, IAEA, INDC(NDS)-0833, 2021).", "The isomer shift is against CaSnO₃ or SnO₂, from the density at the nucleus by a straight line that is fitted to the measured shifts of 27 sites. How well it ranks similar crystals hasn't been tested.", "Spin–orbit coupling is left out, which can move the gradients at and beside Sn. In our tests it moved some heavy elements' by next to nothing, and Bi's in Bi₂Se₃ by over half."], "structure": {"cell": {"a": 5.637, "c": 27.339}, "sites": [["Ca", "6c", 0, 0, 0.366], ["Ag", "3a", 0, 0, 0], ["Ag", "6c", 0, 0, 0.1666], ["Ag", "18h", 0.1645, 0.8355, 0.749], ["Sn", "3b", 0, 0, 0.5]], "relaxed_in": "r²SCAN", "starting_structure": "a calculated one from the Alexandria database"}, "values": {"sites": {"Sn": {"isomer_shift_mm_per_s": 2.72, "quadrupole_splitting_mm_per_s": 0.71, "Vzz_1e21_V_per_m2": -8.57, "asymmetry": 0, "Vzz_axis": "along c"}}}, "ground_state": {"method": "r²SCAN", "program": "dft", "energy_above_hull_meV_per_atom": 126, "magnetic_order": "none"}, "notes_on_the_results": {"notes": ["By Löwdin's projections, Sn's valence shell holds 1.81 s and 3.11 p electrons, of which the p orbital along the axis of Vzz holds 1.13 electrons, and the two across it 0.99 each on average. These counts move charge from anions to cations, so they compare only between sites with like neighbours, and to about 0.03 electron. In our tests an imbalance of under 0.2 electron followed the gradient poorly. In a few test crystals an s electron was worth about +3.6 mm/s of shift, and a p electron −0.4."]}, "run_times": {"this_property": ["r²SCAN single point with electric field gradients (12 atoms, 864 k-points): 13 s on 16 vCPUs (Intel Xeon).", "r²SCAN single point with electric field gradients (12 atoms, 392 k-points): 32 s on 4 vCPUs (Intel Xeon).", "r²SCAN single point (12 atoms, 392 k-points): 36 s on 4 vCPUs (Intel Xeon).", "Together these used 8.0 vCPU-minutes."]}}